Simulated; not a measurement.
{"material": "amorphous Al₄₁B₃₇Mg₂₂ oxide", "nominal_atomic_percent": {"Al": 17.15, "B": 15.48, "Mg": 9.21, "O": 58.16}, "how_its_cells_were_made": "The learned potential PET-MAD-S 1.6 cooled 6 melts of about 98 atoms (starting temperature 3300 to 3700 K) at 90 to 100 K/ps, with its pressure corrected to DFT's, to 45% of their starting temperature, and then to 300 K in a few ps. VASP, in r²SCAN+rVV10 without spin, then relaxed each glass's atoms and volume at 0 K. Springs kept the hot anions from pairing. So fast a quench leaves more disorder than a real glass has, and the composition may really crystallise or unmix.", "cell": "Number 6 of 6. One cell's values scatter about the glass's.", "atoms_in_the_cell": {"Al": 17, "B": 15, "Mg": 9, "O": 57}, "structure": {"method": "A learned potential's quench, last relaxed in r²SCAN+rVV10 by our DFT code.", "cubic_cell_side_angstrom": 10.323, "positions_angstrom": {"Al": [[7.46, 1.52, 5.63], [6.27, 9.58, 7.62], [6.98, 0.69, 0.03], [8.05, 5.66, 2.16], [9.13, 9.37, 8.78], [9.45, 5.4, 9.73], [0.2, 7.38, 0.84], [0.85, 3.65, 7.82], [4.85, 2.78, 5.98], [5.5, 10.27, 4.36], [5.66, 3.85, 0.19], [2.01, 6.03, 8.68], [0.36, 1.03, 4.01], [1.44, 6.23, 5.74], [3.46, 7.17, 1.13], [3.16, 0.68, 5.5], [4.33, 1.26, 8.73]], "B": [[9.43, 5.48, 4.66], [7.72, 3.1, 1.26], [4.07, 4.6, 2.26], [0.99, 9.12, 6.75], [9.61, 1.89, 6.45], [6.76, 5.6, 8.44], [4.18, 5.43, 5.31], [4.07, 7.89, 8.69], [9.78, 8.77, 3.56], [7.31, 1.17, 2.69], [3.8, 9.77, 2.11], [7.39, 8.03, 3.55], [2.22, 0.26, 0.18], [3.14, 3.57, 9.29], [10.16, 2.6, 1.76]], "Mg": [[8.68, 2.41, 9.13], [5.15, 7.16, 3.3], [1.38, 5.12, 2.58], [6.97, 4.95, 5.48], [3.48, 2.25, 3.07], [9.74, 10.18, 1.04], [3.44, 8.23, 6.28], [8.23, 6.97, 7.16], [1.47, 0.82, 8.24]], "O": [[0.47, 5.65, 4.36], [7.78, 8.73, 7.88], [0.52, 2.17, 6.96], [9.38, 1.74, 5.1], [3.99, 4.29, 6.02], [0.53, 6.42, 9.46], [2.12, 2.85, 8.73], [8.56, 0.5, 9.62], [8.97, 5.68, 5.91], [3.95, 8.42, 2.28], [5.33, 5.72, 4.63], [1.0, 7.85, 6.26], [3.0, 4.88, 9.56], [6.55, 5.96, 7.15], [8.03, 6.01, 8.94], [2.1, 9.96, 6.64], [4.86, 8.55, 7.76], [10.12, 8.52, 2.26], [3.96, 1.58, 7.05], [8.49, 1.79, 7.2], [1.78, 6.77, 1.42], [3.08, 0.27, 9.41], [6.58, 3.05, 5.85], [0.06, 9.66, 7.6], [0.85, 3.41, 1.96], [4.53, 1.7, 4.66], [8.52, 5.04, 3.73], [10.04, 1.35, 2.38], [5.86, 0.38, 9.03], [7.2, 4.46, 1.21], [4.02, 9.54, 5.04], [1.42, 5.18, 7.18], [4.33, 2.86, 9.53], [2.0, 1.44, 4.36], [2.94, 7.36, 8.07], [6.37, 0.22, 6.18], [7.39, 0.23, 1.67], [4.23, 7.77, 10.01], [6.27, 8.62, 4.06], [9.45, 5.93, 1.14], [6.91, 2.48, 0.06], [7.12, 7.09, 2.57], [2.65, 10.23, 1.43], [5.88, 4.92, 9.19], [9.79, 3.94, 8.81], [0.12, 9.67, 4.31], [4.67, 3.53, 1.66], [3.1, 4.33, 3.16], [4.42, 5.89, 1.87], [7.1, 0.79, 3.98], [9.7, 8.57, 10.17], [7.4, 2.5, 2.48], [0.94, 0.57, 10.22], [8.63, 8.19, 4.12], [3.16, 6.43, 5.32], [9.1, 2.94, 0.86], [4.64, 0.36, 2.63]]}}, "density": {"method": "The volume that VASP's r²SCAN+rVV10 gave after the learned potential's quench.", "known_error": "It was 4% from the measured density (root mean square) in 45 oxide glasses and dense films.", "g_per_cm3": 2.64}, "thermal_conductivity": {"method": "Calculated by the harmonic theory of Allen and Feldman, in r²SCAN+rVV10 without spin, by our plane-wave PAW DFT code. That relaxed the cell's atoms again at its volume, to 0.003 eV/Å, and found its force constants by perturbation theory, at 500 eV and Γ. They were interpolated to 4×4×4 wavevectors, with the long-ranged forces of the Born charges. A mode's diffusivity sums its couplings to the others by the heat flux, and we gave that sum's delta function a Gaussian's standard deviation of 1.6 meV, which is four spacings of the lower half of the modes. The modes have Bose–Einstein statistics, and the structure is frozen at every temperature. Anharmonicity, the long free paths of sound waves, any electrons' heat and a film's interfaces are left out.", "known_error": "It usually reads low, and it failed its check on films. For about 55 bulk oxide glasses at room temperature, it gave a median 0.8 of the measured value, and 0.65 to 1.1 for eight in ten. About a quarter of those were measured as diffusivities, which we multiplied by our own heat capacities. For 19 oxide and nitride films the median was 0.8 too, but that range was 0.5 to 1.6, and it predicted the changes between one laboratory's films no better than assuming none. In–Zn and In–Ga–Zn oxides read 0.45 to 0.75, and no oxide of Hf or Zr could be checked. Other temperatures are nearly unchecked, and the cold values can be much lower still, as Si₃N₄'s was at 100 K.", "at_300_k_w_per_m_k": 1.02, "along_x_y_and_z_at_300_k_w_per_m_k": [1.12, 1.01, 0.937], "by_temperature_w_per_m_k": {"100 K": 0.461, "150 K": 0.678, "200 K": 0.833, "250 K": 0.942, "300 K": 1.02, "400 K": 1.13, "500 K": 1.19, "600 K": 1.23}}, "dielectric_response": {"method": "Perturbation theory in r²SCAN+rVV10 by our DFT code, on a shifted 2×2×2 mesh, with the ions' part from the harmonic modes at Γ. One soft mode can dominate that part in a cell.", "known_error": "These weren't themselves checked against measurements. In 356 oxide cells both constants were a median 2% above those of a method in VASP, whose static constant erred by about 25% against measured oxides. That one was 1.6 to 1.8 times too high for five of nine films with much La or Zr, and only 0.4 to 0.6 of the four highest measured constants, those of Nb₂O₅, SrTa₂O₆, LaLuO₃ and a bismuth borate.", "electronic_dielectric_constant": 2.54, "static_dielectric_constant": 6.2, "mean_born_charges_e": {"Al": 2.72, "B": 2.11, "Mg": 2.02, "O": -1.69}}, "run_times": ["r²SCAN+rVV10 relaxation, perturbation theory with a field and Allen–Feldman sums in our DFT code (98 atoms): 325 s on 16 vCPUs (AMD EPYC)."]}